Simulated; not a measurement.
{"formula": "KTaMoO6", "space_group": "P3", "property": "band gap", "method": {"name": "HSE06, without phonons or spin–orbit coupling, but for the values that name the coupling", "program": "dft"}, "notes": ["HSE06's band edges were sought on its k-mesh, at points where the ground state's bands lie at or near their edges, and where its own levels pointed to a narrower gap. So a place that symmetry doesn't fix is usually taken from those bands, and is only rough.", "The change that spin–orbit coupling makes to the gap is from HSE06 made self-consistent with it.", "Coordinates of k are in the reciprocal axes of the conventional cell."], "values": {"band_gap_eV": 4.66, "gap_type": "direct", "valence_top_at": "near k = (0.32, 0.34, 0.16)", "conduction_bottom_at": "near k = (0.32, 0.34, 0.16)", "least_direct_gap_eV": 4.66, "band_gap_with_spin_orbit_eV": 4.62, "least_direct_gap_with_spin_orbit_eV": 4.62}, "structure": {"cell": {"a": 5.268, "c": 5.83}, "sites": [["K", "1a", 0, 0, 0], ["Ta", "1b", "1/3", "2/3", 0.4484], ["Mo", "1c", "2/3", "1/3", 0.5342], ["O", "3d", 0.3979, 0.003, 0.6817], ["O", "3d", 0.4032, 0.3875, 0.3045]], "relaxed_in": "r²SCAN", "starting_structure": "a calculated one from the Alexandria database"}, "ground_state": {"method": "r²SCAN", "program": "dft", "energy_above_hull_meV_per_atom": 70, "band_gap_eV": 3.6, "band_gap_with_spin_orbit_eV": 3.56, "magnetic_order": "none"}, "notes_on_the_results": {"notes": ["The valence bands are as high at a point near k = (0.21, 0.37, 0.1), to within 0.01 eV."], "on_the_method": {"known_error": "In our tests on 35 oxides of early transition metals to which it gave over 4 eV, HSE06's gap was always wider than the measured one, mostly an edge of absorption, by 1.0 eV on average."}}, "run_times": {"this_property": ["HSE06 single point with band energies, 2 runs (9 atoms): 10 s (36 k-points, bands at 3 k-points) and 20 s (4×4×4 k-mesh, bands at 5 k-points) on 16 vCPUs (Intel Xeon).", "HSE06+SOC single point with band energies (9 atoms, 36 k-points, bands at 3 k-points): 2.0 min on 16 vCPUs (Intel Xeon).", "Together these used 39 vCPU-minutes."]}}